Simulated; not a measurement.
{"formula": "Sr2NiRuO6", "space_group": "P4/mnc", "property": "electric field gradients and quadrupole couplings", "method": {"name": "r²SCAN+U (U = 2.4 eV on Ni)", "program": "our DFT code", "known_error": "In our tests on 74 crystals, none a known magnet or with a U, 83 quadrupole couplings lay typically 10% from the measured ones, but small ones can be far off, and in four salts with nearly degenerate d orbitals Fe's Mössbauer splittings were mostly 1.6 to 3 times too large."}, "notes": ["The gradients are for atoms at rest. Vzz is the tensor's principal value of largest size. A coupling is the size of eQVzz/h, for the isotope's tabulated quadrupole moment Q (Stone, IAEA, INDC(NDS)-0833, 2021). A site's number counts its element's sites in the structure's order.", "The gradient at Ni is less sure than the known error says. In our repeats of gradients over 0.3 × 10²¹ V/m² that passed our other checks, our DFT code's and VASP's sizes differed by over a quarter at 17 of 48 sites of Ni and 12 of 44 of Ir, against 4% of all others.", "The gradients are those of the magnetic state, whose order, uneven filling of the orbitals or slight distortion can give a site a gradient or an asymmetry that the structure's symmetry forbids. Where it makes a site's atoms differ, the largest is given. An NQR line leaves out the hyperfine field of that order, which would split it.", "The remaining notes are on the crystal's structure and ground state.", "r²SCAN+U can choose the wrong magnetic order, or give one to a crystal that really has none."], "caution": "Some of these results are doubtful; see the notes after them.", "values": {"sites": {"Sr": {"Vzz_1e21_V_per_m2": 4.37, "asymmetry": 0.17, "isotope": "87Sr", "quadrupole_coupling_size_MHz": 32.2, "highest_NQR_line_MHz": 5.36}, "Ni": {"Vzz_1e21_V_per_m2": 0.83, "asymmetry": 0.0, "isotope": "61Ni", "quadrupole_coupling_size_MHz": 3.26, "highest_NQR_line_MHz": 1.63}, "Ru": {"Vzz_1e21_V_per_m2": -0.61, "asymmetry": 0.0, "isotope": "101Ru", "quadrupole_coupling_size_MHz": 6.84, "highest_NQR_line_MHz": 2.05}, "O1": {"Vzz_1e21_V_per_m2": 7.35, "asymmetry": 0.0, "Vzz_axis": "along c (along its bonds to Ni and Ru)", "isotope": "17O", "quadrupole_coupling_size_MHz": 4.55, "highest_NQR_line_MHz": 1.36}, "O2": {"Vzz_1e21_V_per_m2": 6.77, "asymmetry": 0.13, "Vzz_axis": "at right angles to c (along its bonds to Ni and Ru)", "isotope": "17O", "quadrupole_coupling_size_MHz": 4.19, "highest_NQR_line_MHz": 1.25}}}, "structure": {"cell": {"a": 5.512, "c": 7.915}, "sites": [["Sr", "4d", 0, 0.5, 0.25], ["Ni", "2a", 0, 0, 0], ["Ru", "2b", 0, 0, 0.5], ["O", "4e", 0, 0, 0.2573], ["O", "8h", 0.2284, 0.286, 0]], "relaxed_in": "r²SCAN+U (U = 2.4 eV on Ni)", "starting_structure": "a calculated one from the Alexandria database"}, "ground_state": {"method": "r²SCAN+U", "program": "our DFT code", "energy_above_hull_meV_per_atom": 10, "magnetic_order": "ferromagnetic"}, "notes_on_the_results": {"notes": ["By Löwdin's projections, O1's p orbital along the axis of Vzz holds 1.55 electrons, and the two across it 1.70 each on average; O2's p orbital along the axis of Vzz holds 1.56 electrons, and the two across it 1.69 each on average. These counts move charge from anions to cations, so they compare only between sites with like neighbours, and to about 0.03 electron. In our tests an imbalance of under 0.2 electron followed the gradient poorly.", "At Sr, Ni and Ru, a coarser mesh of k-points may change the gradient by up to a quarter, or by 0.04 × 10²¹ V/m² where it is small.", "The remaining notes are on the crystal's structure and ground state.", "The Ru ions lie on a symmetry axis and, by a rough count from the net moment, may have their d level partly filled. Uniform strains that split it led to no clearly lower state, but no run started from a Jahn–Teller distortion that alternates from ion to ion. So r²SCAN+U could have missed a gap that needs such a distortion, or an order of the orbitals or charges.", "The electrons with a U may settle in several states, and this is the lowest that a search found in this cell.", "The crystal comes out as a metal with its U, which suits insulators: a U favours moments, and an order of charges or orbitals that would open a gap can be missed.", "The ground state leaves out spin–orbit coupling, which is strong on Ru, and can change or remove the moments, and with them the order and any gap."]}, "run_times": {"this_property": ["Our DFT code, r²SCAN+U single point with electric field gradients, 2 runs (20 atoms, spin-polarised): 58 s (768 k-points) and 65 s (392 k-points) on 16 vCPUs (Intel Xeon).", "Our DFT code, r²SCAN+U single point (20 atoms, 512 k-points, spin-polarised): 55 s on 16 vCPUs (Intel Xeon).", "Together these used 47 vCPU-minutes."]}}